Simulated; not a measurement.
{"formula": "CuAlBr4", "space_group": "P-42c", "property": "point defect", "of": {"defect": "Se on Br's site"}, "method": {"name": "HSE06 supercell at one k-point, with the atoms held where r²SCAN+rVV10 left them after a search in PBEsol, and corrected for its size", "program": "VASP 6.6.1, with our DFT code for the band gap and the permittivities, and pydefect 0.10.1 for the correction"}, "notes": ["Charges from +1 to −1 were calculated, in a supercell of 48 atoms whose images lie 11.2 Å apart. There, at one mean-value k-point, away from Γ, VASP relaxed eight defect structures with PBEsol, and then, with r²SCAN+rVV10, the best at each charge that the defect held. A relaxation stops, often at its first step in the second functional, once it is predicted to gain under 4 meV more in the first or 8 meV in the second, and that gain is counted. One that runs out of steps may have up to 50 meV left. The size correction (after Kumagai and Oba) uses a static permittivity of 4.6 to 5.6 by axis.", "Only the nearest neighbours are listed, so longer bonds may be left out.", "The remaining notes are on the crystal's structure and ground state.", "r²SCAN+rVV10 puts Cu's and Ag's filled d levels too high, so such a compound's gap is typically 1 to 2 eV too narrow, and can close."], "caution": "Some of these results are doubtful; see the notes after them.", "structure": {"cell": {"a": 5.617, "c": 10.573}, "sites": [["Cu", "2e", 0, 0, 0], ["Al", "2b", 0.5, 0, 0.25], ["Br", "8n", 0.2479, 0.265, 0.6267]], "relaxed_in": "r²SCAN+rVV10", "starting_structure": "a measured one from the Crystallography Open Database"}, "values": {"host_band_gap_eV": 3.99, "stable_charges": [0, -1], "further_charges_may_be_stable": true, "transition_levels": [{"charges": "0/-1", "above_valence_band_eV": 1.73, "below_conduction_band_eV": 2.25}]}, "ground_state": {"method": "r²SCAN+rVV10", "program": "our DFT code", "energy_above_hull_meV_per_atom": 0, "magnetic_order": "none"}, "notes_on_the_results": {"notes": ["VASP then ran HSE06 on two of the defect's structures and on the perfect cell, with the atoms held. Those are the states that were stable in r²SCAN or might become so, and the hybrid hasn't tested any other charge. The valence-band top is the perfect cell's highest level, moved by r²SCAN's step from its k-point to the true top, and the gap of 4.0 eV is HSE06's by our DFT code.", "As the Fermi level rises through the gap, the defect's charge goes from 0 to −1. (0/−1) lies 1.73 eV above the valence-band top and 2.25 eV below the conduction-band bottom. No positive state was found to be stable in the gap.", "Counting from the valence-band top, the study from r²SCAN+rVV10's energies, in the same gap, has (0/−1) at 1.88 eV.", "At a charge of −1, it has 1 Al at 2.25 Å and 1 Cu at 2.29 Å, where Br had 1 Al at 2.32 Å and 1 Cu at 2.44 Å, and lies 0.3 Å off the site. At a charge of 0, with one unpaired electron and 87% of the atoms' spin on one Se and one Cu, it has 1 Cu at 2.27 Å and 1 Al at 2.34 Å, where Br had 1 Al at 2.32 Å and 1 Cu at 2.44 Å.", "The study in r²SCAN has these doubts, which the hybrid hasn't tested. A second hole may bond this Se to a neighbouring anion, and the search began from few such forms, if any. In our runs most acceptors of this kind with so deep a level also had a stable positive charge, so one may have been missed here, with its level.", "HSE06 often makes so wide a gap too narrow, by a few tenths of an eV or, in the widest, by over 2 eV, so levels may lie further from one edge or both than is given, and one just inside the true gap may be missed."], "on_the_method": {"known_error": "Only two deep acceptors' levels were checked, which were 0.06 and 0.13 eV deeper than measured."}}, "run_times": {"this_property": ["Our DFT code, r²SCAN single point, 2 runs (12 atoms): 8 s (36 k-points) and 15 s (128 k-points) on 4 vCPUs (AMD EPYC).", "Our DFT code, r²SCAN single point with band energies, 3 runs (12 atoms): from 6 s (36 k-points, bands at 6 k-points) to 17 s (36 k-points, bands at 43 k-points) on 4 vCPUs (AMD EPYC), summing to 37 s.", "Our DFT code, HSE06 single point with band energies (12 atoms, 32 k-points, bands at 1 k-point): 52 s on 16 vCPUs (AMD EPYC).", "Our DFT code, r²SCAN DFPT Γ-point phonons, permittivity and Born charges with their ground state (12 atoms, 75 k-points, further k-points of its own for the field's response): 38 s on 16 vCPUs (AMD EPYC).", "pydefect, finite-size charge corrections, 9 runs: 1 to 2 s each on 4 vCPUs (AMD EPYC), summing to 16 s.", "Its runs, timed or not, include those on the perfect crystal, and the semilocal search for the defect's structures."]}}